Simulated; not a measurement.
{"formula": "Li4CrSbPo2O12", "space_group": "P1", "property": "refractive index and optical absorption", "method": {"name": "r²SCAN by independent particles, moved to HSE06's gap, without excitons, local fields, phonons or spin–orbit coupling", "program": "dft", "known_error": "We have no test on magnets, and in our tests on 54 other crystals with direct gaps over 1.2 eV, it missed the refractive index measured below the gap by 3% on average."}, "notes": ["The onsets share the error of HSE06's gap. We have no test on such magnets, and in our tests on 44 magnetic insulators of 3d metals HSE06 missed the measured gap by 0.7 eV on average.", "The remaining notes are on the crystal's structure and ground state.", "Nearly all the compounds of Po from which the hull is built are copies of like elements' compounds, so a missing competing phase is likelier than usual.", "Without spin–orbit coupling, the gap in r²SCAN of a compound of Pb, Bi or Po can be far wider than the real one, as it is in PbTe and Bi₂Te₃.", "r²SCAN can choose the wrong magnetic order, or give one to a crystal that really has none."], "caution": "Some of these results are doubtful; see the notes after them.", "structure": {"cell": {"a": 5.194, "b": 5.612, "c": 7.713, "alpha": 84.38, "beta": 89.7, "gamma": 89.87}, "sites": [["Li", "1a", 0, 0, 0], ["Li", "1a", -0.0015, 0.9802, 0.4873], ["Li", "1a", 0.519, 0.5005, -0.0056], ["Li", "1a", 0.5165, 0.4971, 0.4916], ["Cr", "1a", 0.0163, 0.5657, 0.2686], ["Sb", "1a", 0.5058, 0.0793, 0.7843], ["Po", "1a", -0.0013, 0.5769, 0.7637], ["Po", "1a", 0.516, 0.0428, 0.2815], ["O", "1a", 0.1561, 0.6001, 0.073], ["O", "1a", 0.1809, 0.9234, 0.723], ["O", "1a", 0.1535, 0.3249, 0.3675], ["O", "1a", 0.3085, 0.7557, 0.374], ["O", "1a", 0.3549, 0.4104, 0.7232], ["O", "1a", 0.3572, 0.0982, 0.0192], ["O", "1a", 0.6491, 0.1164, 0.5497], ["O", "1a", 0.7242, 0.4733, 0.2266], ["O", "1a", 0.6955, 0.7852, 0.8755], ["O", "1a", 0.8758, 0.9116, 0.2395], ["O", "1a", 0.7958, 0.2705, 0.8821], ["O", "1a", 0.8572, 0.6303, 0.5241]], "relaxed_in": "r²SCAN", "starting_structure": "a guess, made by putting other elements into another crystal's structure, with its cell estimated from like compounds, by learned potentials and a fit to DFT's volumes"}, "values": {"refractive_index_at_long_wavelengths": 2.58, "electronic_permittivity": 6.65, "refractive_index_at_589_nm": 3.35, "refractive_index_at_589_nm_by_polarisation": {"at 31° from b": 3.02, "at 35° from c": 3.41, "at 38° from a": 3.63}, "birefringence_at_long_wavelengths": 0.154, "birefringence_at_589_nm": 0.609, "abbe_number": null, "onset_of_direct_absorption_at_1_per_μm_eV": 1.18, "onset_above_band_gap_eV": 0.18, "onset_of_direct_absorption_at_10_per_μm_eV": 1.18, "direct_absorption_at_589_nm_per_μm": 16, "efficiency_of_an_ideal_solar_cell_0.5_μm_thick_by_direct_absorption_percent": 19.0}, "ground_state": {"method": "r²SCAN", "program": "dft", "energy_above_hull_meV_per_atom": 135, "magnetic_order": "antiferromagnetic", "kind_of_order_is_decided_in_this_method": false}, "notes_on_the_results": {"notes": ["Every transition is moved up by 0.67 eV, which makes the least direct gap 1.18 eV, as in HSE06. The band gap in HSE06 is 1.00 eV, and without phonons nothing is absorbed between the two. The calculated cell, of 40 atoms, is nearly 4 copies of a smaller one, whose bands it folds together, so the least direct gap here may be an indirect gap of that smaller cell.", "The transition across r²SCAN's least direct gap is weak: its Kane energy 2|p|²/m is 0.03 eV, as a mean over polarisations. No transition at that point up to 3.0 eV higher has a mean Kane energy of 1 eV. But absorption is strong just above that gap, so the transition across the least direct gap doesn't describe the edge.", "Up to 8 eV, the mean ε₂, smoothed by 0.1 eV, has peaks of 6.7 at 2.5 eV, 4.2 at 3.5 eV and 5.7 at 7.0 eV.", "Light of 589 nm lies above the direct gap, so the index there is the real part of a complex one, which we haven't tested and which can change fast with the wavelength. The mean index doesn't rise from 656 nm to 486, where it is 3.00 and 2.42, so it has no Abbe number.", "Sunlight (AM1.5G) offers 48.4 mA/cm² above the band gap of 1.00 eV, of which a film 500 nm thick on a mirror, with no reflection at its front, absorbs 29.7 by direct transitions. With only the radiative loss of a perfect absorber with that gap, a film's efficiency would be 19.0%. That is as uncertain as the absorption near the edge.", "The shift exceeds the gap that it corrects, so the strength of the absorption near the edge is uncertain. Where that absorption is strong, the index is uncertain too, even at long wavelengths. In a magnet one shift for all transitions is crude, and those within an ion's own shell, which colour many such crystals, are missing. If p, d or f levels of Sb and Po form a band edge, spin–orbit coupling mixes them, which can brighten a weak or forbidden transition, though not one that parity forbids.", "The remaining notes are on the crystal's structure and ground state.", "The crystal's relaxation moved far from the starting structure.", "The magnetic order is undecided, since the lowest states are too close to rank with confidence.", "The ground state's band edges weren't searched for again with spin–orbit coupling, so its gap with that may be too wide."]}, "run_times": {"this_property": ["HSE06 single point with band energies (40 atoms, 3×3×3 k-mesh, bands at 9 k-points, spin-polarised): 7.5 min on 32 vCPUs (Intel Xeon).", "PBEsol+U single point (40 atoms, 8 k-points, spin-polarised): 2.1 min on 4 vCPUs (Intel Xeon).", "HSE06 single point (40 atoms, 3×3×3 k-mesh, spin-polarised): 5.0 min on 32 vCPUs (Intel Xeon).", "r²SCAN single point with independent-particle optics, 2 runs (40 atoms, 96 k-points, spin-polarised): 5.8 min (1 k-point for the optics, 59 empty bands) and 2.0 h (114 empty bands, k·p interpolation between the k-points) on 16 vCPUs (Intel Xeon).", "Together these used 40 vCPU-hours."]}}